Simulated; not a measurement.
{"formula": "Zr2NiIr", "space_group": "Pmn2_1", "property": "Mössbauer parameters", "of": {"nucleus": "193Ir"}, "method": {"name": "r²SCAN", "program": "dft", "known_error": "These runs use's own PAW data, which differ from the ground state's."}, "notes": ["Spin–orbit coupling is left out, which can move the gradients at and beside Ir. In our tests it moved some heavy elements' by next to nothing, and Bi's in Bi₂Se₃ by over half."], "caution": "The crystal's structure or ground state is in some doubt; see the notes after the results.", "values": {"sites": {"Ir": {"isomer_shift_mm_per_s": 2.59, "quadrupole_splitting_mm_per_s": 3.62, "Vzz_1e21_V_per_m2": 22.0, "asymmetry": 0.64, "Vzz_axis": "at 86° to its shortest bond (to Ni)"}}}, "structure": {"cell": {"a": 4.258, "b": 6.341, "c": 5.228}, "sites": [["Zr", "2a", 0, 0.0678, 0], ["Zr", "2a", 0, 0.575, 0.2248], ["Ni", "2a", 0, 0.6995, 0.7047], ["Ir", "2a", 0, 0.213, 0.5095]], "relaxed_in": "r²SCAN", "starting_structure": "a guess, made by putting other elements into another crystal's structure, and relaxing or resizing it with learned potentials"}, "ground_state": {"method": "r²SCAN", "program": "dft", "energy_above_hull_meV_per_atom": 0, "magnetic_order": "none"}, "notes_on_the_results": {"notes": ["The parameters are for atoms at rest. Velocities are for the γ ray of 73 keV. The splitting has the sign of eQVzz, for the ground level's tabulated quadrupole moment Q of +751 mb (Stone, IAEA, INDC(NDS)-0833, 2021).", "By Löwdin's projections in the DFT code, Ir's d orbitals hold 8.05 electrons, and dxy + dx²−y² − (dxz + dyz)/2 − dz² is −0.02, with z along the axis of Vzz. These counts move charge from anions to cations, so they compare only between sites with like neighbours, and to about 0.03 electron. A positive imbalance makes Vzz more positive, but uneven p orbitals, which aren't counted, often outweigh it.", "The isomer shift is against Ir metal, from the density at the nucleus by a straight line that is fitted to the measured shifts of 7 sites. So few sites make the known error itself unsure, and five of them are complex ions, which we calculated in salts of our own choice.", "The remaining notes are on the crystal's structure and ground state.", "Learned potentials relaxed some other structures of this formula and put them higher, and DFT didn't calculate them, so one may still be lower."]}, "run_times": {"this_property": ["r²SCAN single point with electric field gradients (8 atoms, 2,772 k-points): 5.0 min on 4 vCPUs (Intel Xeon).", "r²SCAN single point with electric field gradients on a coarser k-mesh as a check (8 atoms, 1,344 k-points): 2.5 min on 4 vCPUs (Intel Xeon).", "r²SCAN single point (8 atoms, 630 k-points): 56 s on 4 vCPUs (AMD EPYC).", "Together these used 33 vCPU-minutes."]}}